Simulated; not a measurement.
{"formula": "HfNiP", "space_group": "P6_3/mmc", "property": "electric field gradients and quadrupole couplings", "method": {"name": "r²SCAN", "program": "our DFT code", "known_error": "In our tests on 74 crystals, 83 quadrupole couplings of various elements lay typically 10% from the measured ones, and within 25% four times in five, though small ones can be far off."}, "notes": ["The gradients are for atoms at rest. Vzz is the tensor's principal value of largest size. A coupling is the size of eQVzz/h, for the isotope's tabulated quadrupole moment Q (Stone, IAEA, INDC(NDS)-0833, 2021). A site's number counts its element's sites in the structure's order.", "Spin–orbit coupling is left out, which can move the gradients at and beside Hf. In our tests it moved some heavy elements' by next to nothing, and Bi's in Bi₂Se₃ by over half.", "The gradient at Ni is less sure than the known error says. In our repeats of gradients over 0.3 × 10²¹ V/m² that passed our other checks, our DFT code's and VASP's sizes differed by over a quarter at 17 of 48 sites of Ni and 12 of 44 of Ir, against 4% of all others."], "caution": "Some of these results are doubtful; see the notes after them.", "structure": {"cell": {"a": 3.708, "c": 14.448}, "sites": [["Hf", "2a", 0, 0, 0], ["Hf", "2b", 0, 0, 0.25], ["Ni", "4f", "1/3", "2/3", 0.1234], ["P", "4f", "1/3", "2/3", 0.6265]], "relaxed_in": "r²SCAN", "starting_structure": "a calculated one from the Alexandria database"}, "values": {"sites": {"Hf1": {"Vzz_1e21_V_per_m2": 0.8, "asymmetry": 0.0, "Vzz_axis": "along c", "isotope": "177Hf", "quadrupole_coupling_size_MHz": 65.4, "highest_NQR_line_MHz": 14.0}, "Hf2": {"Vzz_1e21_V_per_m2": 3.49, "asymmetry": 0.0, "Vzz_axis": "along c", "isotope": "177Hf", "quadrupole_coupling_size_MHz": 285, "highest_NQR_line_MHz": 61.0}, "Ni": {"Vzz_1e21_V_per_m2": -0.79, "asymmetry": 0.0, "isotope": "61Ni", "quadrupole_coupling_size_MHz": 3.09, "highest_NQR_line_MHz": 1.54}, "P": {"Vzz_1e21_V_per_m2": 1.34, "asymmetry": 0.0}}}, "ground_state": {"method": "r²SCAN", "program": "our DFT code", "energy_above_hull_meV_per_atom": 0, "magnetic_order": "none"}, "notes_on_the_results": {"notes": ["At Ni and P, a coarser mesh of k-points may change the gradient by up to a quarter, or by 0.04 × 10²¹ V/m² where it is small."]}, "run_times": {"this_property": ["Our DFT code, r²SCAN single point with electric field gradients (12 atoms, 1,445 k-points): 14 s on 16 vCPUs (Intel Xeon).", "Our DFT code, r²SCAN single point with electric field gradients (12 atoms, 676 k-points): 41 s on 4 vCPUs (Intel Xeon).", "Together these used 6.5 vCPU-minutes."]}}